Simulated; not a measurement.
{"material": "amorphous SiO₂/largely crystalline HfO₂ with an oxide layer of 75% B and 25% Li", "family": "dipole layers between amorphous silica and largely crystalline hafnia", "design": {"dopant": "Li", "codopant": "B", "share": 75}, "added_cations_1e14_per_cm2": {"B": 5.44, "Li": 1.81}, "method": "Learned potentials made this structure. NEP89 quenched the two films, and PET-MAD relaxed them, and then, with every mass set to 25 u, melted the middle of the stack at 5000 K, held it at 3200 K for 4.5 ps, cooled it to 1400 K in 9 ps and then to 100 K, and relaxed it. r²SCAN at 500 eV (PAW, Γ point, dipole correction) then relaxed it for up to 12 steps, towards 0.12 eV/Å. Atoms tagged 0 stayed where the potentials put them, and those tagged 2 moved as one body. The undoped stacks' and crystalline oxides' values were calculated beforehand in the DFT code, with the same PAW files. A threshold shift is the vacuum step of a blank, which is the same stack with a layer of HfO₂, less this stack's.", "check_against_measurements": "This method missed its check: for six elements, differences between mean shifts were 0.32 V off, where 0.25 was allowed and predicting no change gives 0.44. That supports a large change's direction, and not its size. The other quantities are unchecked. No measured shift was compared for B. No measured shift was compared for Li.", "limits": "There is no silicon channel, gate metal or fixed charge, and the layer was put at the interface by hand. The potentials have no explicit long-range electrostatics. PET-MAD's energies favour large dipoles more than r²SCAN's do, so it probably exaggerates differences between layers. The slab's free faces can set its gap. The melt's height is fixed by an assumed volume for each oxide, which the added thickness mostly repeats.", "note": "This is one small glass. Its step scatters from glass to glass by 0.6 to 1.2 V, depending on the layer, so only the mean of many is a prediction. A state's shares are as the DFT code divides it among the atoms, and another division would give other shares.", "zero_of_the_shifts": "The blank only adds HfO₂ to HfO₂, which should shift nothing, yet its vacuum step lies 0.26 ± 0.05 V from that of the stack with no layer, for an unknown cause. So the zero of these shifts is unsure by about that much, and those from the blank were mostly more negative than the measured ones.", "threshold_shift_of_all_cells_V": {"mean": -0.619, "standard_error": 0.096, "cells": 128, "mean_from_the_stack_with_no_layer": -0.355}, "r2SCAN": {"vacuum_step_hafnia_less_silica_eV": -1.515, "slab_gap_eV": 4.322, "highest_filled_state_shares": {"Si": 0.0, "O": 0.94, "Hf": 0.03, "B": 0.02, "Li": 0.0}, "lowest_empty_state_shares": {"Si": 0.0, "O": 0.4, "Hf": 0.6, "B": 0.0, "Li": 0.0}, "threshold_shift_V": -0.627, "largest_force_left_eV_per_angstrom": 0.116, "dopants": {"B": {"effective_coordination_number": 2.98, "oxygen_bond_angstrom": 1.368, "share_of_its_oxygens_on_Si": 0.41, "share_of_its_oxygens_on_Hf": 0.53}, "Li": {"effective_coordination_number": 3.64, "oxygen_bond_angstrom": 1.98, "share_of_its_oxygens_on_Si": 0.5, "share_of_its_oxygens_on_Hf": 0.62}}, "Si_O_Si_bridges": 43, "oxygens_on_one_Si": 10, "O_O_bonds": 0}, "structure_from_the_learned_potentials": {"cell_angstrom": [10.5, 10.5, 28.0], "elements": "Si Si O O O Si O Si Si O O Si O O Si O O O O O O Si O O Si Si Si Si O O O Si O O O O Si O Si O O O O O Si O O O Si O O Si O Si O O Si O O O Si O Si O O O O O Si O Si O Hf O Hf O O O O O O O O O Hf Hf Hf Hf O O O O O O O Hf Hf Hf O O O O O Hf Hf O O O O Hf O Hf O O O Hf O Hf Hf O Hf O O Hf O O O O Hf Hf Hf O Hf O O O O O Hf O Hf O O O O B O O O O O B O Li O O B Li B B B O", "tags": "110100111011100001001011010000100110001000000011011111000101111100111011111111111121212121222112112221222221222212122122121212212121112121111222111111111111111111", "positions_angstrom": [[9.69, 2.715, 13.915], [5.786, 7.562, 9.361], [6.332, 1.3, 5.022], [3.414, 4.569, 11.772], [5.314, 8.679, 8.229], [4.929, 1.329, 5.876], [4.262, 2.039, 11.429], [7.435, 3.793, 10.315], [8.852, 1.184, 11.365], [9.841, 3.925, 6.749], [5.807, 3.945, 10.53], [7.902, 1.312, 15.727], [1.111, 3.472, 11.261], [1.359, 10.039, 5.268], [8.41, 9.022, 7.216], [3.289, 8.158, 5.449], [5.456, 6.79, 6.245], [8.006, 4.891, 11.411], [3.045, 9.826, 7.461], [9.927, 9.384, 6.787], [4.513, 6.66, 9.843], [8.284, 3.799, 7.21], [2.27, 1.462, 9.882], [8.662, 2.645, 15.162], [10.483, 0.13, 5.914], [0.319, 7.581, 11.768], [7.74, 1.018, 5.796], [6.879, 6.454, 6.94], [4.402, 2.863, 5.956], [0.426, 1.409, 6.784], [10.269, 1.242, 10.595], [3.821, 6.833, 6.228], [3.861, 0.31, 5.185], [7.05, 4.864, 14.045], [9.15, 1.581, 12.894], [8.003, 7.577, 6.611], [0.567, 2.962, 7.175], [3.082, 6.84, 7.706], [0.92, 2.274, 10.168], [7.867, 2.301, 6.783], [8.279, 9.181, 8.808], [9.19, 0.723, 5.042], [6.716, 6.516, 8.559], [3.444, 5.372, 5.601], [4.472, 10.071, 8.235], [1.948, 3.514, 6.601], [7.632, 9.661, 17.577], [4.362, 10.454, 9.786], [2.856, 9.693, 5.831], [0.71, 2.32, 14.317], [7.815, 2.275, 10.762], [3.473, 5.825, 8.883], [6.728, 8.14, 10.563], [8.284, 5.148, 12.997], [8.104, 3.951, 8.802], [0.556, 2.949, 8.793], [3.469, 4.04, 6.551], [1.476, 8.587, 11.228], [7.447, 10.14, 6.578], [10.465, 8.051, 13.296], [4.709, 3.558, 11.697], [2.83, 8.399, 13.154], [1.899, 4.899, 11.205], [0.917, 6.048, 11.826], [3.98, 4.497, 8.056], [5.157, 0.792, 7.409], [2.156, 5.41, 9.693], [8.285, 10.174, 11.247], [3.445, 0.835, 10.775], [7.414, 4.981, 6.515], [8.235, 8.797, 10.386], [9.468, 7.811, 10.843], [7.6, 6.275, 18.834], [4.18, 2.215, 17.214], [7.649, 0.824, 18.902], [4.216, 4.755, 17.37], [9.127, 2.711, 19.197], [9.601, 5.082, 18.968], [0.849, 2.35, 17.321], [4.43, 10.207, 17.044], [6.606, 0.815, 14.916], [5.884, 5.166, 19.074], [2.384, 9.449, 22.97], [5.916, 7.66, 19.381], [2.382, 2.765, 21.444], [2.491, 3.571, 17.416], [5.882, 8.014, 21.45], [9.556, 9.153, 17.062], [4.133, 6.61, 20.964], [5.87, 2.429, 19.28], [9.384, 9.445, 22.974], [7.632, 9.132, 21.157], [2.382, 1.389, 22.916], [9.279, 7.674, 19.182], [2.13, 3.884, 15.47], [4.135, 0.099, 22.541], [2.411, 8.852, 17.396], [5.888, 3.62, 17.595], [2.383, 6.639, 22.919], [0.633, 9.132, 21.154], [0.636, 6.611, 20.963], [7.068, 7.129, 17.139], [0.632, 3.882, 21.151], [5.883, 2.766, 21.444], [7.634, 0.098, 22.542], [2.38, 4.197, 22.971], [7.631, 6.612, 20.963], [2.084, 5.197, 18.57], [4.132, 1.361, 20.96], [7.633, 5.349, 22.543], [0.635, 1.36, 20.958], [9.383, 2.764, 21.444], [7.862, 4.312, 17.804], [5.884, 4.193, 22.973], [5.848, 10.324, 19.192], [4.132, 5.349, 22.545], [7.634, 1.36, 20.96], [5.856, 8.772, 17.733], [0.634, 5.348, 22.542], [9.383, 6.636, 22.917], [0.834, 1.036, 18.77], [4.133, 3.883, 21.156], [2.357, 7.662, 19.312], [9.383, 8.014, 21.448], [2.532, 10.356, 18.908], [4.136, 9.135, 21.153], [9.383, 1.384, 22.913], [2.99, 1.83, 14.654], [2.384, 8.015, 21.447], [4.207, 1.008, 18.874], [0.634, 0.099, 22.54], [5.358, 3.484, 13.17], [4.061, 6.191, 18.821], [9.139, 0.273, 15.854], [5.882, 9.443, 22.978], [4.312, 9.868, 14.331], [9.384, 4.195, 22.971], [2.516, 2.448, 19.302], [4.66, 0.986, 15.381], [0.828, 10.207, 17.107], [0.587, 6.545, 18.904], [5.884, 1.383, 22.911], [7.634, 3.883, 21.154], [5.88, 6.634, 22.919], [2.86, 10.389, 11.917], [9.45, 7.603, 14.078], [5.793, 3.424, 15.486], [9.533, 0.08, 18.89], [2.551, 8.751, 15.446], [7.258, 1.807, 17.181], [0.667, 7.705, 17.301], [3.257, 9.014, 14.331], [9.18, 7.982, 15.345], [7.642, 6.694, 15.411], [4.136, 7.601, 17.426], [8.565, 6.673, 13.48], [1.988, 2.734, 14.774], [0.38, 1.091, 15.874], [8.92, 3.931, 18.614], [6.057, 3.913, 14.264], [2.417, 9.112, 12.087], [9.562, 4.221, 13.355]]}, "structure_after_r2SCAN": {"cell_angstrom": [10.5, 10.5, 28.0], "elements": "Si Si O O O Si O Si Si O O Si O O Si O O O O O O Si O O Si Si Si Si O O O Si O O O O Si O Si O O O O O Si O O O Si O O Si O Si O O Si O O O Si O Si O O O O O Si O Si O Hf O Hf O O O O O O O O O Hf Hf Hf Hf O O O O O O O Hf Hf Hf O O O O O Hf Hf O O O O Hf O Hf O O O Hf O Hf Hf O Hf O O Hf O O O O Hf Hf Hf O Hf O O O O O Hf O Hf O O O O B O O O O O B O Li O O B Li B B B O", "tags": "110100111011100001001011010000100110001000000011011111000101111100111011111111111121212121222112112221222221222212122122121212212121112121111222111111111111111111", "positions_angstrom": [[9.701, 2.42, 13.948], [5.769, 7.549, 9.354], [6.332, 1.3, 5.022], [3.411, 4.53, 11.742], [5.314, 8.679, 8.229], [4.929, 1.329, 5.876], [4.241, 1.977, 11.509], [7.423, 3.636, 10.278], [8.801, 1.084, 11.295], [9.841, 3.925, 6.749], [5.815, 3.868, 10.559], [7.89, 0.893, 15.659], [1.095, 3.455, 11.252], [1.359, 10.039, 5.268], [8.41, 9.022, 7.216], [3.289, 8.158, 5.449], [5.456, 6.79, 6.245], [8.136, 4.557, 11.434], [3.045, 9.826, 7.461], [9.927, 9.384, 6.787], [4.503, 6.644, 9.842], [8.284, 3.799, 7.21], [2.243, 1.409, 9.96], [8.728, 2.241, 15.228], [10.483, 0.13, 5.914], [0.273, 7.53, 11.711], [7.74, 1.018, 5.796], [6.879, 6.454, 6.94], [4.402, 2.863, 5.956], [0.426, 1.409, 6.784], [10.24, 1.234, 10.592], [3.821, 6.833, 6.228], [3.861, 0.31, 5.185], [7.195, 4.604, 14.062], [8.979, 1.505, 12.833], [8.003, 7.577, 6.611], [0.567, 2.962, 7.175], [3.082, 6.84, 7.706], [0.901, 2.255, 10.17], [7.867, 2.301, 6.783], [8.279, 9.181, 8.808], [9.19, 0.723, 5.042], [6.716, 6.516, 8.559], [3.444, 5.372, 5.601], [4.472, 10.071, 8.235], [1.948, 3.514, 6.601], [7.588, 9.116, 17.498], [4.373, 10.47, 9.779], [2.856, 9.693, 5.831], [0.7, 1.847, 14.214], [7.723, 2.067, 10.586], [3.463, 5.82, 8.88], [6.71, 8.102, 10.558], [8.416, 4.856, 12.997], [8.104, 3.951, 8.802], [0.556, 2.949, 8.793], [3.469, 4.04, 6.551], [1.386, 8.586, 11.163], [7.447, 10.14, 6.578], [10.374, 8.012, 13.232], [4.698, 3.509, 11.724], [2.72, 8.148, 13.03], [1.893, 4.871, 11.192], [0.91, 6.017, 11.817], [3.98, 4.497, 8.056], [5.157, 0.792, 7.409], [2.146, 5.399, 9.684], [8.323, 10.052, 11.255], [3.443, 0.776, 10.814], [7.414, 4.981, 6.515], [8.224, 8.715, 10.359], [9.436, 7.69, 10.762], [7.58, 5.671, 18.781], [4.184, 1.664, 17.132], [7.598, 0.247, 18.833], [4.166, 4.193, 17.344], [9.1, 2.095, 19.152], [9.634, 4.455, 18.901], [0.822, 1.781, 17.255], [4.464, 9.66, 16.982], [6.579, 0.515, 14.794], [5.847, 4.571, 19.025], [2.353, 8.777, 22.918], [5.895, 7.038, 19.322], [2.35, 2.093, 21.392], [2.47, 2.996, 17.371], [5.85, 7.342, 21.398], [9.521, 8.658, 17.002], [4.101, 5.939, 20.912], [5.847, 1.8, 19.231], [9.352, 8.773, 22.923], [7.6, 8.461, 21.105], [2.35, 0.717, 22.865], [9.24, 7.047, 19.174], [2.126, 3.342, 15.435], [4.103, -0.572, 22.49], [2.355, 8.255, 17.319], [5.863, 3.076, 17.547], [2.351, 5.967, 22.868], [0.601, 8.46, 21.102], [0.604, 5.94, 20.911], [7.074, 6.556, 17.086], [0.601, 3.21, 21.1], [5.851, 2.094, 21.393], [7.602, -0.574, 22.491], [2.349, 3.526, 22.919], [7.599, 5.941, 20.912], [2.04, 4.604, 18.521], [4.1, 0.69, 20.909], [7.601, 4.677, 22.491], [0.603, 0.689, 20.907], [9.351, 2.093, 21.392], [7.84, 3.728, 17.81], [5.852, 3.522, 22.922], [5.819, 9.704, 19.154], [4.101, 4.677, 22.493], [7.602, 0.689, 20.908], [5.837, 8.179, 17.691], [0.602, 4.676, 22.49], [9.352, 5.964, 22.865], [0.818, 0.452, 18.688], [4.101, 3.211, 21.104], [2.32, 7.052, 19.254], [9.351, 7.343, 21.396], [2.514, 9.749, 18.812], [4.104, 8.463, 21.101], [9.351, 0.713, 22.861], [2.967, 1.271, 14.628], [2.352, 7.343, 21.395], [4.198, 0.41, 18.8], [0.602, -0.572, 22.488], [5.316, 3.495, 13.209], [4.026, 5.612, 18.77], [9.077, -0.202, 15.793], [5.85, 8.771, 22.927], [4.378, 9.296, 14.289], [9.352, 3.524, 22.92], [2.503, 1.824, 19.233], [4.65, 0.418, 15.328], [0.814, 9.662, 17.0], [0.553, 5.951, 18.849], [5.852, 0.711, 22.86], [7.602, 3.211, 21.102], [5.848, 5.962, 22.868], [2.94, 10.229, 11.917], [9.444, 7.361, 13.981], [5.914, 3.204, 15.49], [9.508, -0.496, 18.8], [2.575, 8.196, 15.368], [7.207, 1.27, 17.125], [0.606, 7.149, 17.255], [3.242, 8.545, 14.253], [9.164, 7.565, 15.282], [7.699, 6.209, 15.344], [4.101, 7.045, 17.391], [8.671, 6.41, 13.307], [1.978, 2.204, 14.722], [0.342, 0.565, 15.778], [8.914, 3.327, 18.582], [6.12, 3.735, 14.283], [2.382, 8.992, 12.026], [9.682, 3.975, 13.504]]}, "run_times": ["melt and quench of 2 cells with the learned potential PET-MAD, 64 runs (162 atoms): 2,270 to 5,914 s each on 4 vCPUs (AMD EPYC, Intel Xeon).", "r²SCAN relaxation, 128 runs (162 atoms): 100 to 643 s each on 16 vCPUs (AMD EPYC, Intel Xeon).", "HSE06 single point, 4 runs (162 atoms): 391 to 588 s each on 16 vCPUs (AMD EPYC)."]}